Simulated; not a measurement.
{"formula": "WSe2", "space_group": "P6_3/mmc", "property": "relaxed structure and ground state", "method": {"name": "vdW-DF-cx", "program": "VASP 6.6.1", "in_general": "The crystal is relaxed with density functional theory in VASP, a plane-wave PAW code, using vdW-DF-cx, a nonlocal van der Waals functional, with spin. DFT starts from a learned potential's guess (PET-MAD or PET-OMat) where that lies near the starting structure, and from the starting structure too where the guess goes far. A few collinear magnetic orders are tried wherever a moment survives, and the relaxation keeps the starting symmetry unless such an order lowers it. All this is at 0 K, for perfectly ordered crystals, without zero-point energy, spin–orbit coupling or a Hubbard U. VASP gives the energies, forces and stresses, and our own optimiser moves the atoms and the cell, with the stress corrected for the finite cutoff."}, "structure": {"cell": {"a": 3.281, "c": 12.992}, "sites": [["W", "2c", "1/3", "2/3", 0.25], ["Se", "4f", "1/3", "2/3", 0.6203]], "relaxed_in": "vdW-DF-cx", "starting_structure": "a measured one from the Crystallography Open Database", "before_relaxation": {"space_group": "P6_3/mmc", "cell": {"a": 3.282, "c": 12.96}, "sites": [["W", "2c", "1/3", "2/3", 0.25], ["Se", "4f", "1/3", "2/3", 0.6211]]}}, "values": {"volume_Å3_per_atom": 20.18, "density_g_per_cm3": 9.37, "formation_energy_eV_per_atom": -0.564, "band_gap_eV": 0.92, "least_direct_gap_eV": 1.57, "magnetic_order": "none"}, "measured": ["Measured at an unlisted temperature: a = 3.282 Å and c = 12.960 Å (Schutte et al., Journal of Solid State Chemistry, 1987; COD 9012193). The relaxed volume is 0.2% larger. In the measured cell, the relaxed fractional coordinates put every atom within 0.01 Å of its measured place."], "notes_on_the_results": {"notes": ["Relaxed WSe₂: space group P6_3/mmc, 6 atoms in the primitive cell, 20.18 Å³ per atom, 9.37 g/cm³", "Neighbours: W has 6 Se at 2.54 Å and 6 W at 3.28 Å [WSe₆ trigonal prism]. Se has 3 W at 2.54 Å.", "The strongest bonds, judged by their lengths, form layers, and the shortest contact between those is Se–Se at 3.65 Å.", "Formation energy: −0.564 eV per atom, from bcc W (space group Im-3m) and trigonal Se (space group P3_121).", "Magnetism: no moments survive from a start with parallel spins.", "Band gap (vdW-DF-cx): 0.92 eV, indirect, from Γ to a point near k = (0.18, 0.18, 0). The least direct gap is 1.57 eV, at K. Here k is in the reciprocal axes of the conventional cell."]}, "run_times": {"this_calculation": ["VASP, vdW-DF-cx single point (6 atoms, 72 k-points, spin-polarised, light settings): 30 s on 16 vCPUs (Intel Xeon).", "The learned potential PET-OMat, finite-difference Hessian to precondition DFT's relaxation, 3 runs (6 atoms): 8 to 10 s each on 4 vCPUs (AMD EPYC), summing to 27 s.", "VASP, vdW-DF-cx relaxation, 3 runs (6 atoms): from 72 s (98 k-points, 3 steps) to 2.8 min (72 k-points, 8 steps) on 16 vCPUs (Intel Xeon), summing to 5.3 min.", "VASP, vdW-DF-cx single point with band energies (6 atoms, 98 k-points, bands at 113 k-points): 66 s on 16 vCPUs (AMD EPYC).", "Together these used 1.9 vCPU-hours."]}}